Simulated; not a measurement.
{"formula": "RbGdZnSe3", "space_group": "Cmcm", "property": "refractive index and optical absorption", "method": {"name": "r²SCAN+rVV10 by independent particles, moved to HSE06's gap, without excitons, local fields, phonons or spin–orbit coupling", "program": "dft", "known_error": "We have no test on magnets, and in our tests on 54 other crystals with direct gaps over 1.2 eV, it missed the refractive index measured below the gap by 3% on average."}, "notes": ["In a magnet one shift for all transitions is crude, and those within an ion's own shell, which colour many such crystals, are missing. r²SCAN+rVV10 misplaces the f levels of Gd, so the transitions from or to them are unreliable.", "The onsets share the error of HSE06's gap. In our tests on 150 semiconductors to which it gave 1 to 4 eV, HSE06 missed the measured gap by 0.3 eV on average, and was up to about 1 eV too narrow in ionic ones.", "The remaining notes are on the crystal's structure and ground state.", "The gap in r²SCAN+rVV10 is typically 20 to 30% too narrow, by our tests.", "r²SCAN+rVV10 can choose the wrong magnetic order, or give one to a crystal that really has none."], "structure": {"cell": {"a": 4.148, "b": 14.98, "c": 10.975}, "sites": [["Rb", "4c", 0, 0.2567, 0.25], ["Gd", "4a", 0, 0, 0], ["Zn", "4c", 0, 0.5398, 0.25], ["Se", "4c", 0, 0.9399, 0.25], ["Se", "8f", 0, 0.3741, 0.5629]], "relaxed_in": "r²SCAN+rVV10", "starting_structure": "a calculated one, made by putting other elements into a structure from the Materials Project or the Crystallography Open Database and relaxing it with the learned potential PET-OMat"}, "values": {"refractive_index_at_long_wavelengths": 2.32, "electronic_permittivity": 5.36, "refractive_index_at_589_nm": 2.46, "refractive_index_at_589_nm_by_polarisation": {"along a": 2.51, "along b": 2.35, "along c": 2.51}, "birefringence_at_long_wavelengths": 0.127, "birefringence_at_589_nm": 0.163, "abbe_number": 12, "onset_of_direct_absorption_at_1_per_μm_eV": 3.21, "onset_above_band_gap_eV": 0.18, "onset_of_direct_absorption_at_10_per_μm_eV": 3.48, "direct_absorption_at_589_nm_per_μm": 0, "efficiency_of_an_ideal_solar_cell_0.5_μm_thick_by_direct_absorption_percent": 2.7}, "ground_state": {"method": "r²SCAN+rVV10", "program": "dft", "energy_above_hull_meV_per_atom": 0, "magnetic_order": "antiferromagnetic"}, "notes_on_the_results": {"notes": ["Every transition is moved up by 0.49 eV, which makes the least direct gap 3.04 eV, as in HSE06. That is also its band gap, to within 0.02 eV.", "The transition across r²SCAN+rVV10's least direct gap is weak: its Kane energy 2|p|²/m is 0.32 eV, as a mean over polarisations (0.96 along a, 0.00 along b and 0.00 along c). The first transition at that point whose mean Kane energy is 1 eV or more lies 0.20 eV higher.", "Some polarisation reaches 1 per μm at 3.18 eV, and at 3.26 eV all of them do, a spread of 0.08 eV. By axis, it is first reached at 3.18 eV along a, 3.26 eV along b and 3.22 eV along c.", "Up to 10 eV, the mean ε₂, smoothed by 0.1 eV, has peaks of 7.0 at 4.6 eV, 7.5 at 5.4 eV and 7.1 at 7.5 eV.", "Sunlight (AM1.5G) offers 1.7 mA/cm² above the band gap of 3.03 eV, of which a film 500 nm thick on a mirror, with no reflection at its front, absorbs 1.1. With only the radiative loss of a perfect absorber with that gap, a film's efficiency would be 2.7%."]}, "run_times": {"this_property": ["HSE06 single point with band energies (24 atoms, 12 k-points, bands at 7 k-points, spin-polarised): 47 s on 32 vCPUs (AMD EPYC).", "PBEsol+U single point (24 atoms, 4 k-points, spin-polarised): 11 s on 4 vCPUs (AMD EPYC 9R45).", "HSE06 single point (24 atoms, 12 k-points, spin-polarised): 28 s on 32 vCPUs (AMD EPYC).", "r²SCAN+rVV10 single point with independent-particle optics (24 atoms, 72 k-points, 343 bands, k·p interpolation between the k-points, spin-polarised): 7.5 min on 16 vCPUs (Intel Xeon).", "r²SCAN+rVV10 single point with independent-particle optics (24 atoms, 72 k-points, 1 k-point for the optics, 99 empty bands, spin-polarised): 66 s on 16 vCPUs (AMD EPYC).", "Together these used 3.0 vCPU-hours."]}}